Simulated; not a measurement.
{"fragment": "Cu(vtms)", "formula": "CuSiC5H12", "abbreviations": {"vtms": "vinyltrimethylsilane, SiC5H12"}, "face": "θ-CuAl₂(101)", "about": "Part of a network of reactions for the thermal atomic layer deposition of CuAl2 on itself. The slab was cut from the crystal at rev-vdW-DF2's lattice (a = 6.044, c = 4.870 Å), and is 6.3 Å thick, with its lowest 42% of atoms held and Al and Cu outermost. In rev-vdW-DF2 its surface energy is 20% above that of the lowest face that was tried, (001), at chemical potentials midway between those of the film's equilibria with its two neighbouring solids. In rev-vdW-DF2's tests of this slab with Cl, CO and an adatom, a finer k-mesh than the energies' moved an energy of adsorption by up to 0.03 eV (2.5%), a wider cell (where the site was the same) by 0.01 eV (1.1%), and more held layers by 0.11 eV (10.4%), where the percentages are of those energies' mean size. By rev-vdW-DF2's static energies this ending would take up more Al even at the film's Al-poor limit, so a lone fragment here binds to a face that would probably be partly covered. The film is taken to be this form of the crystal, though it may grow in another, or be amorphous.", "method": "Plane-wave PAW DFT. rev-vdW-DF2 made the structures and vibrations, from starts that learned potentials proposed, and r²SCAN+rVV10, optB88-vdW and RPBE are single points on those structures. optB88-vdW is close kin to rev-vdW-DF2, so their agreement shows little, and RPBE has no dispersion, so it binds large fragments too weakly. A star marks what is adsorbed. Each fragment is alone in its cell on a clean face, where a film that grows is crowded and rough. Energies are electronic, with no zero-point energy unless they say so. The slab is Al48Cu24, with its lowest 30 atoms held, in a cell of 1.41 nm² by 25 Å, with a dipole correction. Its k-mesh is 2×2 shifted for structures and 3×3 shifted for energies, which are extrapolated from a Gaussian smearing of 0.2 eV. Each energy had a search for lower electronic states. rev-vdW-DF2's also tested for a magnet, and the other methods have spin only where it found one. Free molecules and solids were relaxed in rev-vdW-DF2 too, in cells and meshes of their own, and each method has one cutoff for them and the slab. Atoms count as bonded within 1.22 times the sum of their covalent radii plus 0.1 Å, and hollows of different stacking aren't told apart. Wavenumbers are with the slab held still, so by the reduced mass the stretch of a bond to one of its atoms is too low, by up to about half where that atom is much the lighter.", "search": "The learned potential PET-MAD relaxed 112 starts, which were made by docking it at random sites. It then tried 96 changes to the lowest. Another learned potential relaxed 144 more starts. DFT relaxed 5 of the proposed structures.", "known_errors": ["Against 9 binding energies of H, O and small molecules on Ru, Rh and Ir, derived from measurements, the mean absolute error was 0.33 eV (29% of the mean size) in rev-vdW-DF2, 0.49 (43%) in r²SCAN+rVV10, 0.33 (29%) in optB88-vdW and 0.29 (25%) in RPBE. In rev-vdW-DF2, all of them were too strong. RPBE's error is mostly that of NH₃ and two alkanes, which it binds too weakly or not at all. In rev-vdW-DF2, 7 differences between them of over 0.2 eV (0.61 on average) were 25% off, and 100% had the right sign. So rev-vdW-DF2 missed our pass mark (0.2 eV and 25%, with differences under 50% off and 85% right in sign). Trends between faces are barely tested. No measured case had a halogen, a precursor or a large ligand, or was on Mo or a compound.", "In all 26 whole reactions that were checked against tabulated enthalpies (of metal halides, carbonyls and RuO₄), all four methods put the way from the gaseous precursor to the film too far uphill, by a mean 1.6 to 1.9 eV a molecule (47% to 57% of the mean size). Their spread doesn't show this error, and how it's shared among the steps is unknown.", "A random 75 early fragments were searched again, about three times as hard and from another seed. In rev-vdW-DF2 that found a state over 0.1 eV lower (3% of a mean formation energy) in 6 of them, by at most 0.8 eV. The larger ones among them had had about 50 to 65 starts on PET-MAD, where later ones have 112."], "formation_energy_eV": {"reaction": "Cu(solid) + 5 CH4(g) + SiH4(g) → Cu(vtms)* + 6 H2(g)", "rev-vdW-DF2": 2.29, "r²SCAN+rVV10": 2.37, "optB88-vdW": 2.25, "RPBE": 3.72, "range": "1.47 eV, 55% of their mean size (0.12 eV without RPBE)", "signs": "agree"}, "in_rev-vdW-DF2": {"bonded": "Cu to 5 Al and 1 Cu; C to 1 Al and 1 Cu; C to 1 Al", "bonds_to_the_slab_Å": {"Cu1–Al(s)": [2.47, 2.48, 2.55, 2.66, 2.76], "Cu1–Cu(s)": [2.54], "C2–Al(s)": [2.06], "C2–Cu(s)": [2.27], "C5–Al(s)": [2.16]}, "own_bonds_Å": {"Cu1–C5": 2.07, "C2–C5": 1.57, "C5–Si7": 1.9, "Si7–C8": 1.89, "Si7–C12": 1.88, "Si7–C16": 1.88}, "bader_charge_e": -1.64, "bader_charges_e": {"Cu1": -0.66, "C2": -0.59, "C5": -1.1, "Si7": 2.77, "C8": -0.69, "C12": -0.71, "C16": -0.71}, "work_function_eV": {"clean": 4.6, "with_it": 4.3}, "d_band_centre_of_the_bonded_atoms_when_clean_eV": -3.3, "largest_move_of_a_slab_atom_Å": 0.14, "wavenumbers_cm-1": "24 45 52 94 103 124 128 141 149 158 172 184 189 211 222 245 321 412 448 557 593 660 664 675 686 730 744 824 831 833 848 914 997 1029 1207 1232 1234 1243 1359 1398 1399 1402 1409 1412 1418 2869 2927 2930 2933 2934 2986 2996 3003 3004 3006 3008 3013", "poses_and_their_eV_above_it_on_the_structures_mesh": [["Cu to 5 Al and 1 Cu; C to 1 Al and 1 Cu; C to 1 Al", 0.0], ["Cu to 5 Al and 1 Cu", 0.0], ["Cu to 5 Al and 1 Cu; C to 1 Al (×2)", 0.01]], "structure_Å": "Cu1 0.00 0.00 0.46; C2 -1.32 -2.58 1.65; H3 -2.20 -2.97 2.20; H4 -0.45 -3.20 1.93; C5 -1.01 -1.07 1.92; H6 -1.96 -0.55 2.18; Si7 0.06 -0.83 3.47; C8 -0.89 -1.62 4.89; H9 -1.05 -2.70 4.72; H10 -1.88 -1.15 5.02; H11 -0.34 -1.51 5.84; C12 1.73 -1.70 3.31; H13 2.39 -1.16 2.61; H14 2.22 -1.74 4.29; H15 1.63 -2.73 2.95; C16 0.31 1.00 3.84; H17 1.00 1.47 3.13; H18 0.73 1.13 4.85; H19 -0.65 1.54 3.80; Al(s) 0.35 0.32 -1.96; Al(s) -1.66 1.77 -0.62; Al(s) 1.39 -2.08 -0.71; Cu(s) 2.42 0.21 -0.28; Al(s) 1.03 2.29 0.00; Al(s) -1.92 -1.50 0.01; Cu(s) -0.68 -3.70 -0.22"}, "run_times": ["a search for a fragment's poses with the learned potential PET-MAD (91 atoms): 717 s on 16 vCPUs (AMD EPYC).", "relaxations with a learned potential, and not DFT (91 atoms): 12 s on one shared H100.", "rev-vdW-DF2 relaxation of a slab, 6 runs (72 to 91 atoms): 53 to 674 s each on 16 vCPUs (AMD EPYC, Intel Xeon).", "rev-vdW-DF2 single point on a slab, with a search for lower electronic states, 4 runs (72 to 91 atoms): 18 to 1,158 s each on 16 vCPUs (AMD EPYC, Intel Xeon).", "r²SCAN+rVV10 single point on a slab, with a search for lower electronic states, 2 runs (72 to 91 atoms): 162 to 322 s each on 16 vCPUs (AMD EPYC, Intel Xeon).", "optB88-vdW single point on a slab, with a search for lower electronic states, 2 runs (72 to 91 atoms): 32 to 196 s each on 16 vCPUs (Intel Xeon).", "RPBE single point on a slab, with a search for lower electronic states, 2 runs (72 to 91 atoms): 27 to 82 s each on 16 vCPUs (AMD EPYC, Intel Xeon).", "rev-vdW-DF2 force constants of an adsorbate by finite differences in the DFT code, 4 runs (91 atoms): 516 to 1,352 s each on 16 vCPUs (AMD EPYC, Intel Xeon)."]}